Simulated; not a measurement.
{"formula": "SrCu(OH)4·H2O", "space_group": "P2/c", "property": "surface energy and band edges", "of": {"face": "(1 0 0)", "terminations": ["H, with O at 0.34 Å and H at 0.68 Å beneath it as cut", "H, with H at 0.15 Å and O at 0.45 Å beneath it as cut"]}, "method": {"name": "r²SCAN on a slab, with HSE06 for the band edges that are marked so", "program": "dft", "known_error": "Magnets with a gap are untested, and on ten faces of other crystals ionisation energies were on average 0.8 eV too low in r²SCAN and 0.4 eV off in HSE06, and up to 1.7 and 1.1 too low."}, "notes": ["The slab was started in the crystal's magnetic order, and no other was tried at the face.", "The band edges are the crystal's own, and leave out the face's states in the gap, which either side may hold.", "The moments are sizes, for each element's outermost atoms, however deep those lie. Each is within a sphere whose radius is about 0.4 of its atom's shortest bond, so a change in that bond at the face changes the value by that alone.", "The cut breaks 4.1 Sr–O (2.87 Å) bonds per nm², besides 20.3 H···O (1.77 to 2.28 Å) hydrogen bonds, for the two new faces together.", "The slab's two sides differ, so its energy and stress are their means, and any pair of numbers is in the order of the terminations.", "The slab's atoms weren't shaken in DFT, so any distortion that orders the orbitals at the face may have been missed. In our tests with a U on six faces whose ions have a choice of orbitals, shaking lowered two surface energies, by 12 and 23%.", "The slab is bare and stoichiometric. A learned potential (PET-OMat) chose its cut and starting positions, from which r²SCAN relaxed it, with its middle held. A reconstruction may have been missed.", "The remaining notes are on the crystal's structure and ground state.", "r²SCAN can choose the wrong magnetic order, or give one to a crystal that really has none."], "caution": "The crystal's structure or ground state is in some doubt; see the notes after the results.", "structure": {"cell": {"a": 5.37, "b": 6.215, "c": 7.922, "beta": 107.97}, "sites": [["Sr", "2e", 0, 0.4514, 0.25], ["Cu", "2a", 0, 0, 0], ["O", "2f", 0.5, 0.6148, 0.25], ["O", "4g", 0.154, 0.2791, 0.0031], ["O", "4g", 0.2818, 0.1539, 0.4445], ["H", "4g", 0.3418, 0.2678, 0.0313], ["H", "4g", 0.3703, 0.0477, 0.3952], ["H", "4g", 0.4329, 0.2905, 0.646]], "relaxed_in": "r²SCAN", "starting_structure": "a calculated one from the Materials Project", "slab": {"atoms": 104, "thickness_A": 20.4, "surface_cell": {"a": 6.21, "b": 7.92, "gamma": 90.0}}}, "values": {"mean_surface_energy_J_per_m2": 0.28, "ionisation_energy_eV": [4.07, 4.77], "electron_affinity_eV": [2.14, 2.83], "ionisation_energy_hse06_eV": [5.28, 6.03], "electron_affinity_hse06_eV": [0.97, 1.73], "filled_surface_states_above_valence_top_eV": 0.13, "mean_tensile_surface_stress_averaged_over_directions_N_per_m": 0.2, "outer_atoms_move_out_from_slab_middle_A": [{"H": 0.21}, {"H": 0.04}], "moment_within_spheres_of_topmost_atoms_μB": [{"Cu": 0.67}, {"Cu": 0.67}], "their_moment_within_spheres_in_the_crystal_μB": [{"Cu": 0.67}, {"Cu": 0.67}]}, "ground_state": {"method": "r²SCAN", "program": "dft", "energy_above_hull_meV_per_atom": 8, "magnetic_order": "antiferromagnetic"}, "notes_on_the_results": {"notes": ["Another cut of this face gives 0.26 J/m².", "The remaining notes are on the crystal's structure and ground state.", "Without a U, the gap in r²SCAN of a compound with moments on an open d shell can be several times too narrow."]}, "run_times": {"this_property": ["The learned potential PET-OMat, first guess at the structure, which DFT may not use (52 atoms): 11 s on 4 vCPUs (AMD EPYC).", "The learned potential PET-OMat, screening and relaxations of candidate slabs, 8 runs: from 10 s (at most 96 atoms) to 22 min (at most 200 atoms, 9 faces) on 16 vCPUs, summing to 56 min.", "r²SCAN single point, 22 runs (spin-polarised): from 13 s (52 atoms, 28 k-points) to 10 min (208 atoms, 10 k-points, cell with vacuum) on 16 vCPUs (Intel Xeon), summing to 72 min.", "r²SCAN single point (260 atoms, 30 k-points, spin-polarised, cell with vacuum): 23 min on 32 vCPUs (Intel Xeon).", "r²SCAN relaxation in a fixed cell, 9 runs (spin-polarised, cell with vacuum): from 49 s (52 atoms, 9 k-points, 6 steps) to 15 min (208 atoms, 8 k-points, 6 steps) on 16 vCPUs, summing to 48 min.", "r²SCAN single point with band energies, 5 runs (spin-polarised): from 17 s (52 atoms, 18 k-points, bands at 1 k-point) to 20 min (208 atoms, 10 k-points, bands at 17 k-points, cell with vacuum) on 16 vCPUs (Intel Xeon), summing to 48 min.", "HSE06 single point with band energies (52 atoms, 18 k-points, bands at 2 k-points, spin-polarised): 92 s on 16 vCPUs (Intel Xeon).", "HSE06 single point, 4 runs (spin-polarised, cell with vacuum): from 60 s (52 atoms, 4 k-points) to 12 min (156 atoms, 3 k-points) on 16 vCPUs (Intel Xeon), summing to 25 min.", "Together these used 79 vCPU-hours.", "These runs were for 6 cuts of its faces together."]}}